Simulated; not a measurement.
{"formula": "Rb2K2OsO4", "space_group": "C2/m", "property": "a calculation that gave no result", "of": {"calculation": "magnetocrystalline anisotropy", "settings": {"functional": "r2SCAN", "self-consistent": false}}, "method": {"name": "magnetocrystalline anisotropy, for the crystal as relaxed in r²SCAN", "program": "dft"}, "notes": ["The remaining notes are on the crystal's structure and ground state.", "The magnetic orders were compared without spin–orbit coupling, which is strong on Os, and can change which is lowest.", "r²SCAN can choose the wrong magnetic order, or give one to a crystal that really has none."], "caution": "The crystal's structure or ground state is in some doubt; see the notes after the results.", "structure": {"cell": {"a": 9.745, "b": 6.405, "c": 6.089, "beta": 108.2}, "sites": [["Rb", "4i", 0.3824, 0, 0.1604], ["K", "4i", 0.1952, 0, 0.5885], ["Os", "2a", 0, 0, 0], ["O", "8j", 0.1107, 0.2087, 0.1982]], "relaxed_in": "r²SCAN", "starting_structure": "a calculated one, made by putting other elements into a structure from the Materials Project or the Crystallography Open Database and relaxing it with the learned potential PET-OMat"}, "ground_state": {"method": "r²SCAN", "program": "dft", "energy_above_hull_meV_per_atom": 3, "magnetic_order": "antiferromagnetic", "kind_of_order_is_decided_in_this_method": false}, "notes_on_the_results": {"notes": ["The anisotropy is not settled, since second variation couldn't be solved, and self-consistent runs alone aren't made for an order of so low a symmetry. The finest k-mesh has 48 points, with a smearing of 0.05 eV.", "The remaining notes are on the crystal's structure and ground state.", "The magnetic order is undecided, since the lowest states are too close to rank with confidence.", "The gap depends on the order: in r²SCAN and on the same k-points, another state, with a net moment of 2.0 μB per formula unit, has a gap that is 0.14 eV narrower.", "Without a U, the gap in r²SCAN of a compound with moments on an open d shell can be several times too narrow."]}, "run_times": {"this_calculation": ["r²SCAN single point with force-theorem magnetic anisotropy, stopped by an error (18 atoms, 48 k-points, spin-polarised): 55 s on 16 vCPUs (Intel Xeon).", "r²SCAN single point (18 atoms, 48 k-points, spin-polarised): 29 s on 16 vCPUs (Intel Xeon).", "pymatgen, Ewald sums of magnetic dipoles: 1 s on 4 vCPUs (AMD EPYC).", "Together these used 22 vCPU-minutes."]}}